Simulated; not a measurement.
{"formula": "Ag2MgSnS4", "space_group": "I-4", "property": "point defect", "of": {"defect": "Ag on Mg's site"}, "method": {"name": "HSE06 supercell at one k-point, with the atoms held where r²SCAN left them after a search in PBEsol, and corrected for its size", "program": "VASP 6.6.1, with our DFT code for the band gap and the permittivities, and pydefect 0.10.1 for the correction", "known_error": "This sort of defect wasn't checked systematically, but donors' levels deeper than 0.1 eV were 0.3 eV from measured ones on average, and anion vacancies' 0.5 eV."}, "notes": ["Where Ag has a partly filled d or f shell, its levels are less sure, since its structures and spins come from semilocal functionals, and a hybrid too can misplace such a shell.", "Each charge's spin was chosen at a k-point that splits degenerate levels, and in PBEsol unless another came close there, so a higher one may be the true one. Only the nearest neighbours are listed, so longer bonds may be left out.", "The remaining notes are on the crystal's structure and ground state.", "r²SCAN puts Cu's and Ag's filled d levels too high, so such a compound's gap is typically 0.6 to 1.1 eV too narrow, and can close."], "caution": "Some of these results are doubtful; see the notes after them.", "structure": {"cell": {"a": 5.84, "c": 11.214}, "sites": [["Ag", "2a", 0, 0, 0], ["Ag", "2c", 0, 0.5, 0.25], ["Mg", "2b", 0, 0, 0.5], ["Sn", "2d", 0, 0.5, 0.75], ["S", "8g", 0.2306, 0.254, 0.6254]], "relaxed_in": "r²SCAN", "starting_structure": "a calculated one from the Alexandria database"}, "values": {"host_band_gap_eV": 1.93, "stable_charges": [1, 0, -1], "transition_levels": [{"charges": "+1/0", "above_valence_band_eV": 0.05, "below_conduction_band_eV": 1.88}, {"charges": "0/-1", "above_valence_band_eV": 0.49, "below_conduction_band_eV": 1.43}]}, "ground_state": {"method": "r²SCAN", "program": "our DFT code", "energy_above_hull_meV_per_atom": 5, "magnetic_order": "none"}, "notes_on_the_results": {"notes": ["Charges from +3 to −3 were calculated, in a supercell of 48 atoms whose images lie 10.8 Å apart. There, at one mean-value k-point, away from Γ, VASP relaxed 23 defect structures with PBEsol, and then, with r²SCAN, the best at each charge that the defect held. A relaxation stops, often at its first step in the second functional, once it is predicted to gain under 4 meV more in the first or 8 meV in the second, and that gain is counted. One that runs out of steps may have up to 50 meV left. The size correction (after Kumagai and Oba) uses a static permittivity of 8.4.", "VASP then ran HSE06 on three of the defect's structures and on the perfect cell, with the atoms held. Those are the states that were stable in r²SCAN or might become so, with any other spin that lay lowest in PBEsol but that neither of the two could hold, and the hybrid hasn't tested any other charge. The valence-band top is the perfect cell's highest level, moved by r²SCAN's step from its k-point to the true top, and the gap of 1.9 eV is HSE06's by our DFT code. These values leave out spin–orbit coupling, which hardly changes the ground state's gap.", "As the Fermi level rises through the gap, the defect's charge goes from +1 to 0, then −1. (+1/0) lies 0.05 eV above the valence-band top and 1.88 eV below the conduction-band bottom. (0/−1) lies 0.49 eV above the valence-band top and 1.43 eV below the conduction-band bottom.", "Counting from the valence-band top, the study from r²SCAN's energies, in the same gap, has (+1/0) at 0.41 eV; (0/−1) at 0.81 eV. Not all of that study's levels are settled.", "At a charge of −1, it has 4 S at 2.52 Å, where Mg had 4 S at 2.45 Å. At a charge of 0, with one unpaired electron and 50% of the atoms' spin on three S and one Ag, it has 4 S at 2.51 Å, where Mg had 4 S at 2.45 Å. At a charge of +1, with two unpaired electrons and 46% of the atoms' spin on four S and one Ag, it has 4 S at 2.50 Å, where Mg had 4 S at 2.45 Å.", "The level (+1/0) lies so near the valence-band top that the charge +1 may not be stable."]}, "run_times": {"this_property": ["Our DFT code, r²SCAN single point (8 atoms, 4×4×4 k-mesh): 9 s on 4 vCPUs (Intel Xeon).", "Our DFT code, HSE06 single point (8 atoms, 75 k-points): 37 s on 16 vCPUs (AMD EPYC).", "Our DFT code, r²SCAN single point with band energies (8 atoms, 5×5×5 k-mesh, bands at 4 k-points): 8 s on 4 vCPUs (AMD EPYC).", "Our DFT code, r²SCAN DFPT Γ-point phonons, permittivity and Born charges with their ground state (8 atoms, 128 k-points, further k-points of its own for the field's response): 54 s on 16 vCPUs (AMD EPYC).", "pydefect, finite-size charge corrections, 39 runs: 2 to 4 s each on 4 vCPUs, summing to 1.8 min.", "Its runs, timed or not, include those on the perfect crystal, and the semilocal search for the defect's structures."]}}